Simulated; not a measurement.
{"formula": "La2PTe", "space_group": "R3m", "property": "optical response and colour of a metal", "method": {"name": "r²SCAN+rVV10", "program": "dft", "known_error": "In our tests on 21 metals, its reflectance near 633 nm missed the measured one by 4 percentage points in the median, but by 19 to 28 in copper, TiN and AuAl₂, and in an earlier test by 38 in VN."}, "notes": ["The spectrum is that of independent particles, without local fields or spin–orbit coupling. The free electrons' damping isn't calculated, but taken as 0.1 eV. The transitions between bands are smeared by 0.1 eV, and their lifetimes, which would smooth peaks and dips, are left out.", "A reflectance is a flat surface's at normal incidence, and the colour is that of its mirror reflection in daylight. They and ε are means over polarisations. The film is free-standing and has that mean ε, and the sunlight is AM1.5G. The sphere is far smaller than the wavelength, and a value for a range is a mean over photon energy. The dip is the lowest clear local minimum from 390 to 750 nm, and its place is only rough.", "r²SCAN+rVV10 misplaces the f levels of La, so the transitions from or to them are unreliable.", "The lowest plasmon is taken as the first energy at which ε₁ rises through zero with an ε₂ under 2, or under 5 if that zero is sharp. The strongest peak of energy loss can lie far higher. Over 8 eV ε₁ often grazes zero, so the plasmon can be many eV wide, and another zero could have counted. Its energy hasn't been tested against measurement."], "structure": {"cell": {"a": 4.296, "c": 23.046}, "sites": [["La", "3a", 0, 0, 0], ["La", "3a", 0, 0, 0.1915], ["P", "3a", 0, 0, 0.5945], ["Te", "3a", 0, 0, 0.7632]], "relaxed_in": "r²SCAN+rVV10", "starting_structure": "a calculated one from the Alexandria database"}, "values": {"unscreened_plasma_energy_of_free_electrons_eV": 2.65, "least_unscreened_plasma_energy_over_polarisations_eV": 1.17, "polarisation_of_plasmon_and_onset": "across c", "lowest_plasmon_eV": 14.55, "interband_onset_eV": 0.75, "reflectance_percent": {"450 nm": 30, "550 nm": 26, "633 nm": 25, "650 nm": 24}, "permittivity_at_633_nm": {"ε1": 7.7, "ε2": 3.7}, "dip_in_reflectance": {"wavelength_nm": 740, "reflectance_percent": 18}, "interband_ε2": {"0.5 eV": 0.01, "0.75 eV": 0.83, "1 eV": 5.1, "1.25 eV": 15, "1.5 eV": 5.5, "2 eV": 3.8, "3 eV": 6.5, "5 eV": 7.5}, "colour_CIELAB": {"L*": 59, "a*": 1, "b*": -5, "C*": 5}, "sunlight_absorbed_by_an_opaque_piece_percent": 68, "daylight_through_a_10_nm_film_percent": 59, "width_of_hyperbolic_range_eV": 0.42, "absorption_of_a_small_sphere_in_water_um2_per_um3": {"400 to 700 nm": 6.8, "700 to 1350 nm": 8.6}, "mean_interband_ε2_from_800_to_2500_nm": 5.6}, "ground_state": {"method": "r²SCAN+rVV10", "program": "dft", "energy_above_hull_meV_per_atom": 62, "magnetic_order": "none"}, "notes_on_the_results": {"notes": ["The free electrons' plasma energy is 2.65 eV (3.1 across c and 1.2 along c). The plasmon is given for light polarised across c, where the crystal conducts best. That polarisation's ε₁ first rises through zero at 0.82 eV, but with an ε₂ of 3.7 that is too damped to count as a plasmon. With such a loss a zero counts only if its width is under a fifth of its energy, and this one's width is 0.18 eV, which depends on the assumed damping. The lowest zero that is sharp, or has little loss, is the plasmon at 14.55 eV.", "Up to 8 eV, the mean ε₂ of the transitions between bands has local peaks of 15 at 1.2 eV and 12 at 4.0 eV. For light polarised across c, the ε₂ of the transitions between bands first reaches 1 at 0.75 eV. A clear window, in which it stays under 1 just above the plasmon, is looked for only where the plasmon lies under 5 eV.", "At 633 nm, by axis, ε is 6.7 + 2.3i across c and 9.6 + 6.5i along c. Depending on the polarisation, it reflects 21% across c and 32% along c, a contrast of 11 points.", "Between 0.5 and 5 eV, a small sphere of it in water absorbs with its most prominent peak at 0.75 eV, where its cross-section for each volume is 17 μm² per μm³ and ε is −3.4 + 3.3i for the polarisation that absorbs most. By 5 eV that cross-section has risen further, to 49. The sphere's plasmon needs ε₁ near −3.5 and a small ε₂.", "From 0.33 eV to 0.75 eV the crystal is hyperbolic: ε₁ is negative for one polarisation and positive for another, and in both larger in size than ε₂. The loss matters least at 0.50 eV, where ε is −26 + 7.6i across c and 11 + 1.1i along c. Its lower end is set by the positive ε₁, and just beyond it ε is 3.1 + 3.8i along c. Its upper end is set by the negative ε₁, and just beyond it ε is −2.9 + 3.3i across c.", "The remaining notes are on the crystal's structure and ground state.", "The crystal lies 62 meV per atom above another structure of this formula, one from Alexandria in space group R-3m."]}, "run_times": {"this_property": ["r²SCAN+rVV10 single point with independent-particle optics (4 atoms, 500 k-points, 80 bands, k·p interpolation between the k-points): 59 s on 4 vCPUs (Intel Xeon)."]}}